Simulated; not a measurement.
{"formula": "Na3MnNp2Se6", "space_group": "C2/m", "property": "band gap", "method": {"name": "HSE06, without phonons or spin–orbit coupling", "program": "dft", "known_error": "We have no test on such magnets, and in our tests on four magnetic dioxides of actinides HSE06 missed the measured gap by 0.3 eV on average."}, "notes": ["The least direct gap is taken within one spin.", "HSE06's band edges were sought on its k-mesh, at points where the ground state's bands lie at or near their edges, and where its own levels pointed to a narrower gap. So a place that symmetry doesn't fix is usually taken from those bands, and is only rough.", "HSE06 can hold up moments and open a false gap in a compound that is really a metal, as many with one d electron or a mixed valence are.", "HSE06 with spin–orbit coupling isn't set up here for magnets.", "Spin–orbit coupling, which is left out, splits a partly filled f shell, and may change this gap markedly.", "Coordinates of k are in the reciprocal axes of the conventional cell.", "The remaining notes are on the crystal's structure and ground state.", "A partly filled 5f shell has several states in r²SCAN, and a calculation can end in one that is up to 0.1 eV per atom above the lowest, with another gap and another ranking of the magnetic orders.", "The ground state's moments on neptunium are the spins alone, without the orbital moments that spin–orbit coupling brings. The real moments on neptunium, and their order, may be quite different, or they may vanish.", "r²SCAN puts the filled 5f levels of neptunium too high and the empty ones too low, so the real gap may be much wider than r²SCAN's.", "r²SCAN+rVV10 can choose the wrong magnetic order, or give one to a crystal that really has none."], "caution": "Some of these results are doubtful; see the notes after them.", "structure": {"cell": {"a": 7.095, "b": 12.293, "c": 7.24, "beta": 109.08}, "sites": [["Na", "2a", 0, 0, 0], ["Na", "4g", 0, 0.3327, 0], ["Mn", "2d", 0, 0.5, 0.5], ["Np", "4h", 0, 0.1666, 0.5], ["Se", "4i", 0.2532, 0, 0.7297], ["Se", "8j", 0.2387, 0.3381, 0.7303]], "relaxed_in": "r²SCAN+rVV10", "starting_structure": "a calculated one from the Alexandria database"}, "values": {"band_gap_eV": 1.46, "gap_type": "indirect", "valence_top_at": "near k = (0.33, 1, 0)", "conduction_bottom_at": "zone-boundary point k = (0, 1, 0.5)", "least_direct_gap_eV": 1.56, "least_direct_gap_at": "near k = (0.33, 1, 0.05)", "band_gap_with_spin_orbit_eV": null}, "ground_state": {"method": "r²SCAN+rVV10", "program": "dft", "energy_above_hull_meV_per_atom": 9, "band_gap_eV": 0.55, "magnetic_order": "ferromagnetic", "kind_of_order_is_decided_in_this_method": false}, "notes_on_the_results": {"notes": ["Both edges belong to the majority spin.", "HSE06's state is the lower of two that were found with the d or f orbitals filled differently, by 10 meV per atom.", "The remaining notes are on the crystal's structure and ground state.", "The magnetic order is undecided, since the lowest states are too close to rank with confidence.", "The gap depends on the order: in r²SCAN+rVV10 and on the same k-points, another state, with a net moment of 2.0 μB per formula unit, has a gap that is 0.07 eV narrower.", "A distortion to a lower symmetry shifts atoms by up to 0.04 Å, which is averaged out in the structure that is given."]}, "run_times": {"this_property": ["HSE06 single point with band energies, with its SCF unconverged (12 atoms, 3×3×3 k-mesh, bands at 10 k-points, spin-polarised): 95 s on 16 vCPUs (Intel Xeon).", "HSE06 single point with band energies, 2 runs (12 atoms, 3×3×3 k-mesh, bands at 10 k-points, spin-polarised): 16 to 25 min each on 16 vCPUs.", "PBEsol+U single point, with its SCF unconverged (12 atoms, 8 k-points, spin-polarised): 1.7 min on 4 vCPUs (Intel Xeon).", "PBEsol+U single point, 2 runs (12 atoms, 8 k-points, spin-polarised): 26 s to 2.2 min each on 4 vCPUs (Intel Xeon).", "PBEsol+U search for the lowest filling of the orbitals (12 atoms, 8 k-points, spin-polarised, light settings): 29 s on 4 vCPUs (AMD EPYC).", "Together these used 12 vCPU-hours."]}}